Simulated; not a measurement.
{"formula": "BiCuOTe", "space_group": "P4/nmm", "property": "Raman spectrum", "method": {"name": "harmonic modes at Γ, from force constants and Raman tensors by perturbation theory in r²SCAN, with Placzek's formula for a powder's areas at 532 nm and 300 K, off resonance", "program": "The DFT code, with our own scripts for the modes, their symmetries and their areas", "known_error": "In our tests on 40 insulators, half of 110 measured Raman lines were met within 1.4%, and nine in ten within 7%."}, "notes": ["Strongest means of largest area. Widths aren't calculated, and a narrow line may stand taller.", "Only a few kinds of bond are examined in naming a mode's motion, so it may also stretch others.", "The k-points can move a metal's low modes far: in our tests a denser mesh raised one by half in one metal, and made a large imaginary one real in another.", "The vibrations are calculated without spin–orbit coupling, which can shift them with such heavy atoms.", "The remaining notes are on the crystal's structure and ground state.", "r²SCAN puts Cu's and Ag's filled d levels too high, so such a compound's gap is typically 0.6 to 1.1 eV too narrow, and can close."], "caution": "Some of these results are doubtful; see the notes after them.", "structure": {"origin_choice": 2, "cell": {"a": 4.026, "c": 9.644}, "sites": [["Bi", "2c", 0.25, 0.25, 0.3741], ["Cu", "2a", 0.75, 0.25, 0], ["O", "2b", 0.75, 0.25, 0.5], ["Te", "2c", 0.25, 0.25, 0.8219]], "relaxed_in": "r²SCAN", "starting_structure": "a calculated one from the Materials Project"}, "values": {"lines_allowed_by_symmetry": 8, "strongest_line_cm-1": null, "strongest_line_percent_of_area": null, "strongest_line_efficiency_1e-9_per_cm_per_sr": null, "total_efficiency_1e-9_per_cm_per_sr": null, "lines": [{"frequency_cm-1": 46, "symmetry": "Eg", "area_percent_of_strongest": null, "kinetic_energy_and_motion": "Cu 44%, Te 38%, Bi 18%"}, {"frequency_cm-1": 55, "symmetry": "Eg", "area_percent_of_strongest": null, "kinetic_energy_and_motion": "Bi 81%"}, {"frequency_cm-1": 118, "symmetry": "B1g", "area_percent_of_strongest": null, "kinetic_energy_and_motion": "Cu 100%"}, {"frequency_cm-1": 129, "symmetry": "Eg", "area_percent_of_strongest": null, "kinetic_energy_and_motion": "Cu 50%, Te 50%"}, {"frequency_cm-1": 133, "symmetry": "A1g", "area_percent_of_strongest": null, "kinetic_energy_and_motion": "Te 74%, Bi 26%"}, {"frequency_cm-1": 145, "symmetry": "A1g", "area_percent_of_strongest": null, "kinetic_energy_and_motion": "Bi 74%, Te 26%"}, {"frequency_cm-1": 335, "symmetry": "B1g", "area_percent_of_strongest": null, "kinetic_energy_and_motion": "O 100%; stretches Bi–O"}, {"frequency_cm-1": 374, "symmetry": "Eg", "area_percent_of_strongest": null, "kinetic_energy_and_motion": "O 100%; stretches Bi–O"}], "optical_modes_by_where_symmetry_allows_them": {"Raman": "2A1g + 2B1g + 4Eg", "infrared": "3A2u + 3Eu"}, "mean_electronic_permittivity": null}, "ground_state": {"method": "r²SCAN", "program": "dft", "energy_above_hull_meV_per_atom": 24, "magnetic_order": "none"}, "notes_on_the_results": {"notes": ["In r²SCAN the crystal has almost no gap, so any laser would be in resonance.", "In r²SCAN the least direct gap is only 0.36 eV, under our limit of 0.7 eV, below which a response of third order depends strongly on the gap, and may not be converged. So the lines' areas, the permittivity and any longitudinal frequency are unsettled, and nothing that rests on them counts as a value.", "Its lines under 50 cm⁻¹ aren't counted among the strongest, in the shares or in the efficiencies. They lie close to the laser's own line, and their areas go nearly as the inverse square of an unsure frequency. As calculated, and in percent of the strongest line above 50 cm⁻¹, the area is under 1 at 46 cm⁻¹.", "By the unsettled areas, the line of largest area above 50 cm⁻¹, at 55 cm⁻¹ and of symmetry Eg, has an efficiency of 148247 × 10⁻⁹ per cm and steradian, and 46% of the area of all the lines above 50 cm⁻¹. Together, they have 325565 × 10⁻⁹ per cm and steradian.", "The line at 145 cm⁻¹ is 82% as strong as the strongest, so a small error could make them change places.", "With a least direct gap of only 0.36 eV in r²SCAN, the Raman strengths are rough, and in our test a gap of 1.2 eV gave ZnO the wrong strongest line. They grow fast as a gap narrows, so any error in the gap shows in them, and a laser of 2.33 eV that is near the real gap, or above it, gives other strengths, by resonance.", "In its harmonic spectrum, by frozen waves, a mode at Γ or on the zone's boundary is too soft, beside the calculation's noise, to be sure of its frequency or that it's real.", "The remaining notes are on the crystal's structure and ground state.", "Spin–orbit coupling takes the ground state's density of states at the Fermi level from 0.00 to 0.04 per eV per atom."]}, "run_times": {"this_property": ["r²SCAN DFPT Γ-point phonons with their ground state (8 atoms, 576 k-points): 5.8 min on 16 vCPUs (AMD EPYC).", "r²SCAN DFPT Raman tensors and χ⁽²⁾ with their ground state (8 atoms, 108 k-points, 2,268-point k-mesh for the density and further k-points of its own for the field's response): 6.7 min on 16 vCPUs (AMD EPYC).", "Together these used 3.3 vCPU-hours."]}}